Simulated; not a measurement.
{"what": "The passage of one Ti atom through monolayer 1H-WSe₂ with O in place of one Se of the upper face.", "series": ["Metals through monolayer 1H-WSe₂ with O in place of one Se of the upper face (the metal changes)", "Ti through openings in monolayer 1H-WSe₂ (the opening changes)", "Ti through sheets with O in place of one chalcogen of the upper face (the sheet changes)"], "method": "Plane-wave PAW DFT in our DFT code, with a smooth cutoff about 540 eV, Gaussian smearing of 0.01 eV, a dipole correction and a search for lower electronic states at each minimum and top. Structures, and every value that names no other method, are from r²SCAN+rVV10 on Γ alone, at its own lattice constant. The values of HSE06+rVV10, rev-vdW-DF2, RPBE are single points at those structures, and not their own minima or saddles. HSE06's rVV10 has our DFT code's own fitted damping. RPBE has no dispersion. Each value under energies includes the change that r²SCAN+rVV10 gave on a Γ-centred 3×3 k-mesh. The periodic cell is neutral, with one guest, and the sheet free-standing, with no substrate, metal film or field. Energies are static, with no zero-point or thermal terms, and with collinear spin and no spin–orbit coupling.", "search": "The learned potential PET-MAD-S 1.6 proposed the structures: it dropped the atom on up to ten spots of each face (or of one, where they're alike) and put it at 16 random places in the sheet, all within 2.5 Å of the defect's middle, and relaxed 14 ways through, of which 3 had their minima relaxed in DFT. The minima and tops given here were then relaxed in r²SCAN+rVV10, with every atom free and the cell fixed, the tops by a climbing elastic band. The atom was also dropped into the widest channel in r²SCAN+rVV10 itself. The path is the lowest over all those hops, which may be joined through copies by symmetry. Hops that looked far lower than the highest weren't climbed. No path was tried on which the atom stays behind in place of one of the sheet's, so a lower route may exist.", "lab_check": "The barriers are unchecked, as we found no measured one for a metal's passage through a known opening. Against related measurements, mostly on supported sheets or bulk crystals, r²SCAN+rVV10 missed two of our marks. Taking a top under the free atom's energy plus 0.3 eV as passable, it gave 4 of 5 reported outcomes (3 of them inferred with DFT's help), but not the only one that was blocked, Au at bilayer silica. For K on graphene it gave a binding 46% (0.46 eV) stronger, and a height just over 7% lower, than those on graphite, against marks of 25% and 7%. It met our marks on 6 bond lengths in graphene's holes (1.2% off on average; 4 are EXAFS fits of N-doped carbon powders) and on adatoms' sites and magnetism (5 of 6 right, but not Co's site).", "known_errors": "The search can miss a lower path or minimum. A second one, with other random starts and twice the effort, moved 5 of 58 random cases' barriers by over 0.1 eV: one down by 0.4 eV (53%), and four up by 8 to 14%. Another learned potential led DFT to a barrier over 0.1 eV lower in 2 of 27 (by 4 to 5%), and to such a deeper minimum in 1 of 28 (by 7% of its binding). Cells about twice as large moved 10 barriers by 0.05 eV on average (1.5% of their mean, but 45% of the smallest), and their binding energies by up to 7%, though the cases that depend most on the k-mesh weren't among them. In 4 cases VASP, on the same structures, differed by up to 0.02 eV in the barrier (at most 8%) and up to 0.13 eV in the binding energy (29% of that one).", "definitions": "A minimum counts if the guest has pulled none of the sheet's atoms from its place and lies within 3.3 Å of the defect's axis, or else only where no other was found. A landing is the lowest such one that an atom dropped from that side relaxed into, which can lie within the sheet, or at which the proposed paths stopped at over 2.2 Å from the middle on that side, if the way from there has the same top. A barrier is the path's top over that landing, so it leaves out the energy to get away again afterwards. The binding energy is the free atom's and the empty sheet's, less that of the deepest minimum that counts, which needn't lie on the path. A height is over the sheet's middle plane, as that lies about the atom. The solid metal is hcp Ti.", "empty_sheet": {"cell": "W27Se53O1", "unstrained_lattice_constant_A": 3.299, "faces_are_alike": false, "widest_straight_channel_radius_to_the_nuclei_A": 1.84, "cell_moment_muB": {"r²SCAN+rVV10": 0.0, "HSE06+rVV10": 0.0, "rev-vdW-DF2": 0.0, "RPBE": 0.0}, "highest_filled_and_lowest_empty_level_from_the_upper_vacuum_eV": {"r²SCAN+rVV10": [-5.39, -3.72], "HSE06+rVV10": [-5.61, -3.57]}, "about": "This is the lowest form that was found from starts near the plain cut. One whose atoms have hopped to other sites could be lower.", "largest_move_as_the_opening_relaxed_A": 0.24}, "free_atom_moment_muB": {"r²SCAN+rVV10": 4.0, "HSE06+rVV10": 2.0, "rev-vdW-DF2": 3.47, "RPBE": 3.67}, "outcome": "A trap lies on the path, out of which the atom has to climb about 3.0 eV in r²SCAN+rVV10, more than the barrier from above. On the way from below the atom meets a trap, out of which it has to climb about 2.1 eV in r²SCAN+rVV10, more than the barrier from that side. In r²SCAN+rVV10 the cell's moment is 2 μB at the upper landing and 0 at the top, so the barrier assumes that the spin changes freely on the way.", "energies": {"barrier_from_above_eV": {"r²SCAN+rVV10": 2.15, "HSE06+rVV10": 2.2, "rev-vdW-DF2": 2.05, "RPBE": 2.28}, "barrier_from_below_eV": {"r²SCAN+rVV10": 0.93, "HSE06+rVV10": 0.83, "rev-vdW-DF2": 0.69, "RPBE": 1.17}, "binding_energy_eV": {"r²SCAN+rVV10": 2.74, "HSE06+rVV10": 2.71, "rev-vdW-DF2": 3.11, "RPBE": 2.3}, "top_over_the_free_atom_eV": {"r²SCAN+rVV10": -0.6, "HSE06+rVV10": -0.51, "rev-vdW-DF2": -1.06, "RPBE": -0.02}, "deepest_minimum_over_the_solid_metal_eV": {"r²SCAN+rVV10": 2.13}, "top_over_the_solid_metal_eV": {"r²SCAN+rVV10": 4.28}, "deepest_minimum_over_an_adatom_on_the_perfect_sheet_eV": {"r²SCAN+rVV10": -1.2, "HSE06+rVV10": -1.35, "rev-vdW-DF2": -1.36, "RPBE": -1.12}, "top_over_an_adatom_on_the_perfect_sheet_eV": {"r²SCAN+rVV10": 0.95, "HSE06+rVV10": 0.85, "rev-vdW-DF2": 0.69, "RPBE": 1.16}}, "agreement": {"barrier_from_above": "The 4 functionals span 0.23 eV (11% of r²SCAN+rVV10's value), and agree on the sign.", "binding_energy": "The 4 functionals span 0.81 eV (30% of r²SCAN+rVV10's value), and agree on the sign.", "top_over_the_free_atom": "The 4 functionals span 1.04 eV (173% of r²SCAN+rVV10's value), and agree on the sign."}, "landing_from_above": {"height_A": 2.15, "nearest_neighbours_A": {"O": [1.82], "W": [2.58, 3.31, 3.31], "Se": [2.59, 2.59]}, "guest_hirshfeld_moment_muB": 1.37, "guest_bader_charge_e": 1.26, "sheet_bonds_opened": ["O–W from 2.06 to 3.17 Å"], "largest_move_of_a_sheet_atom_A": 0.79, "cell_moment_muB": {"r²SCAN+rVV10": 2.0, "HSE06+rVV10": 2.0, "rev-vdW-DF2": 2.0, "RPBE": 2.0}, "highest_filled_and_lowest_empty_level_from_the_upper_vacuum_eV": {"r²SCAN+rVV10": [-4.14, -3.61], "HSE06+rVV10": [-4.32, -3.43]}}, "landing_from_below": {"height_A": -3.28, "nearest_neighbours_A": {"Se": [2.53, 2.55, 2.56], "W": [3.26]}, "guest_hirshfeld_moment_muB": 2.53, "guest_bader_charge_e": 0.87, "largest_move_of_a_sheet_atom_A": 0.14, "cell_moment_muB": {"r²SCAN+rVV10": 4.0, "HSE06+rVV10": 4.0, "rev-vdW-DF2": 4.0, "RPBE": 4.0}, "highest_filled_and_lowest_empty_level_from_the_upper_vacuum_eV": {"r²SCAN+rVV10": [-4.12, -3.75], "HSE06+rVV10": [-4.17, -3.61]}}, "top_of_the_path": {"height_A": -0.14, "nearest_neighbours_A": {"O": [2.22], "Se": [2.47, 2.5, 2.53, 2.62, 2.69], "W": [2.48, 2.49, 2.53]}, "guest_hirshfeld_moment_muB": 0.16, "guest_bader_charge_e": 1.35, "sheet_bonds_opened": ["Se–W from 2.55 to 3.44 Å", "Se–W from 2.53 to 3.98 Å"], "sheet_bonds_made": ["Se–W from 4.05 to 2.72 Å"], "largest_move_of_a_sheet_atom_A": 1.22, "cell_moment_muB": {"r²SCAN+rVV10": 0.0, "HSE06+rVV10": 0.0, "rev-vdW-DF2": 0.0, "RPBE": 0.0}, "highest_filled_and_lowest_empty_level_from_the_upper_vacuum_eV": {"r²SCAN+rVV10": [-5.05, -4.7], "HSE06+rVV10": [-5.33, -4.58]}, "energy_of_bending_the_sheet_alone_eV": 6.31}, "lower_minimum_with_an_atom_of_the_sheet_out_of_its_place": {"under_the_deepest_that_counts_eV": 0.94, "height_A": 1.75, "from_the_axis_A": 0.78, "nearest_neighbours_A": {"O": [1.7], "W": [2.62, 2.62, 3.04], "Se": [2.67, 2.67]}, "sheet_bonds_opened": ["O–W from 2.06 to 3.45 Å", "O–W from 2.06 to 3.45 Å"]}, "path": {"about": "From above to below, in r²SCAN+rVV10, without the finer mesh. Energies count from the landing from above, and the images' include the smearing's entropy.", "steps": [{"minimum_eV": 0.0, "height_A": 2.15, "nearest_neighbours_A": {"O": [1.82], "W": [2.58, 3.31, 3.31], "Se": [2.59, 2.59]}}, {"hop": "climbed", "top_eV": 1.05, "images_height_A": [2.15, 1.86, 2.6, 2.3, 2.18, 1.41, 1.16], "images_eV": [0.0, -0.56, 0.58, 0.52, 0.78, 1.05, 1.0], "images_cell_moment_muB": [2.0, 0.0, 2.0, 2.0, 2.0, 0.0, 0.0], "its_dips_relaxed": [{"minimum_eV": -0.94, "height_A": 1.75, "nearest_neighbours_A": {"O": [1.7], "W": [2.62, 2.62, 3.04], "Se": [2.67, 2.67]}}, {"minimum_eV": 0.52, "height_A": 2.32, "nearest_neighbours_A": {"O": [2.01], "Se": [2.39, 2.67, 2.81], "W": [2.67, 3.24, 3.4]}}]}, {"minimum_eV": 1.0, "height_A": 1.16, "nearest_neighbours_A": {"O": [1.98], "Se": [2.38, 2.62, 2.71, 2.72], "W": [2.51, 2.74, 2.96]}}, {"hop": "climbed", "top_eV": 2.05, "images_height_A": [1.16, 0.88, 0.32, 0.06, -0.14, -0.33, -0.75], "images_eV": [1.0, 1.38, 1.39, 1.41, 2.05, 2.0, 1.47], "images_cell_moment_muB": [0.0, 0.0, 0.0, 0.0, 0.0, 0.0, 0.0]}, {"minimum_eV": 1.47, "height_A": -0.75, "nearest_neighbours_A": {"O": [2.29], "Se": [2.43, 2.44, 2.69, 2.7, 2.91], "W": [2.57, 2.64, 2.69]}}, {"hop": "climbed", "top_eV": 1.83, "images_height_A": [-0.75, -1.09, -1.06, -1.19, -1.74, -1.78, -2.21, -2.68, -3.34], "images_eV": [1.47, 1.42, 1.48, 1.04, 0.19, 1.18, 1.83, 1.66, 1.22], "images_cell_moment_muB": [0.0, 0.0, 0.0, 0.0, 0.0, 0.0, 2.0, 2.0, 4.0], "its_dips_relaxed": [{"minimum_eV": 1.26, "height_A": -1.05, "nearest_neighbours_A": {"Se": [2.31, 2.45, 2.53, 2.58], "W": [2.47, 2.75, 3.16, 3.27]}}, {"minimum_eV": 0.0, "height_A": -2.07, "nearest_neighbours_A": {"Se": [2.25, 2.59, 2.6], "W": [2.68, 2.69, 3.33]}}]}, {"minimum_eV": 1.23, "height_A": -3.28, "nearest_neighbours_A": {"Se": [2.53, 2.55, 2.56], "W": [3.26]}}], "crosses_this_far_from_the_axis_A": 1.8, "higher_paths_tops_eV": [2.22, 2.22]}, "structures": {"about": "Cartesian positions in Å, from r²SCAN+rVV10, of the guest and of 24 of the sheet's atoms about its way.", "cell": [[14.846, 8.572, 0.0], [-14.846, 8.572, 0.0], [0.0, 0.0, 17.0]], "empty": ["W 3.28 -1.89 -0.03", "W 1.55 0.89 -0.09", "Se 3.20 0.01 1.63", "Se 3.30 0.01 -1.69", "W 4.93 0.96 0.00", "W -1.55 0.89 -0.09", "O 0.00 0.00 0.94", "Se 0.00 0.00 -1.90", "W -3.29 3.79 0.00", "Se -1.61 2.77 1.63", "Se -1.66 2.85 -1.69", "W 0.00 3.79 -0.03", "Se 1.61 2.77 1.63", "Se 1.66 2.85 -1.69", "Se 0.00 5.67 1.67", "W 3.29 3.79 0.00", "W -3.28 -1.89 -0.03", "Se -1.59 -2.78 1.63", "Se -1.64 -2.86 -1.69", "W 0.00 -1.79 -0.09", "Se 1.59 -2.78 1.63", "Se 1.64 -2.86 -1.69", "Se -3.20 0.01 1.63", "Se -3.30 0.01 -1.69"], "landing_from_above": ["Ti 0.85 0.50 2.17", "W 3.30 -1.89 0.00", "W 1.84 1.06 -0.14", "Se 3.34 0.00 1.67", "Se 3.39 -0.05 -1.76", "W 4.97 0.99 -0.06", "W -1.66 0.86 0.05", "O -0.57 -0.33 1.38", "Se 0.06 0.04 -1.61", "W -3.27 3.78 0.04", "Se -1.59 2.78 1.70", "Se -1.64 2.80 -1.62", "W 0.01 3.81 0.01", "Se 1.67 2.90 1.67", "Se 1.65 2.96 -1.76", "Se 0.01 5.72 1.67", "W 3.34 3.81 -0.06", "W -3.32 -1.92 -0.01", "Se -1.70 -2.89 1.68", "Se -1.64 -2.86 -1.66", "W -0.08 -1.87 0.05", "Se 1.61 -2.77 1.70", "Se 1.60 -2.82 -1.62", "Se -3.36 -0.03 1.68", "Se -3.29 0.01 -1.66"], "landing_from_below": ["Ti 1.77 1.04 -3.42", "W 3.26 -1.92 -0.03", "W 1.54 0.91 -0.17", "Se 3.18 0.02 1.58", "Se 3.34 -0.02 -1.72", "W 4.94 0.98 -0.01", "W -1.54 0.91 -0.11", "O 0.02 0.01 0.89", "Se -0.06 -0.06 -2.00", "W -3.29 3.79 0.00", "Se -1.61 2.76 1.62", "Se -1.68 2.85 -1.71", "W -0.02 3.79 -0.04", "Se 1.61 2.75 1.58", "Se 1.67 2.96 -1.77", "Se 0.00 5.66 1.67", "W 3.31 3.80 -0.01", "W -3.27 -1.89 -0.02", "Se -1.59 -2.78 1.63", "Se -1.64 -2.88 -1.69", "W 0.00 -1.81 -0.09", "Se 1.59 -2.78 1.64", "Se 1.63 -2.89 -1.70", "Se -3.19 0.01 1.62", "Se -3.31 0.01 -1.69"], "top_of_the_path": ["Ti 0.32 1.78 -0.22", "W 3.61 -2.05 0.02", "W 1.74 -0.26 0.24", "Se 3.56 -0.12 1.88", "Se 3.41 -0.09 -1.57", "W 5.03 0.93 0.07", "W -1.91 0.69 -0.18", "O -0.23 -0.06 0.90", "Se -0.04 -0.08 -1.90", "W -3.26 3.80 -0.03", "Se -1.53 2.73 1.48", "Se -1.58 2.85 -1.67", "W 0.05 4.24 -0.03", "Se 1.61 2.90 1.60", "Se 1.63 3.16 -1.80", "Se 0.00 5.91 1.79", "W 3.29 3.89 -0.01", "W -3.39 -1.94 -0.09", "Se -1.75 -2.81 1.66", "Se -1.77 -2.94 -1.81", "W -0.28 -1.91 -0.13", "Se 1.57 -2.61 1.61", "Se 1.67 -2.81 -1.62", "Se -3.36 -0.08 1.66", "Se -3.50 -0.10 -1.88"]}, "run_times": ["relaxation with r²SCAN+rVV10 in our DFT code (3 atoms): 8 s on 8 vCPUs (AMD EPYC).", "starting structures, relaxed by the learned potential PET-MAD-S 1.6 (81 atoms): 41 s on 4 vCPUs (AMD EPYC).", "r²SCAN+rVV10 relaxations in our DFT code, with searches for lower electronic states, 24 runs (81 to 82 atoms): 166 to 3,161 s each on 16 vCPUs (AMD EPYC, Intel Xeon, Intel Xeon 6975P-C).", "a search for resting places and paths, by the learned potential PET-MAD-S 1.6 (82 atoms): 2,118 s on 8 vCPUs (AMD EPYC).", "r²SCAN+rVV10 climbing elastic band in our DFT code, with a search for lower electronic states at its top, 8 runs (82 atoms): 1,204 to 4,606 s each on 16 vCPUs (AMD EPYC, Intel Xeon).", "single points in our DFT code, with searches for lower electronic states, by r²SCAN+rVV10, rev-vdW-DF2, RPBE, 5 runs (1 to 82 atoms): 559 to 2,447 s each on 16 vCPUs (AMD EPYC, Intel Xeon).", "HSE06+rVV10 single point in our DFT code, started from r²SCAN+rVV10's, with searches for lower electronic states, 3 runs (82 atoms): 81 to 88 s each on one H100.", "single points in our DFT code, with searches for lower electronic states, by r²SCAN+rVV10 (81 atoms): 926 s on 16 vCPUs (Intel Xeon).", "HSE06+rVV10 single point in our DFT code, started from r²SCAN+rVV10's, with searches for lower electronic states, 2 runs (1 to 81 atoms): 30 to 51 s each on one H200.", "r²SCAN+rVV10 single points of the free atom in our DFT code, from 2 starts of its spin, with searches for lower electronic states (1 atoms): 177 s on 8 vCPUs (Intel Xeon).", "rev-vdW-DF2 single points of the free atom in our DFT code, from 2 starts of its spin, with searches for lower electronic states (1 atoms): 237 s on 8 vCPUs (Intel Xeon).", "RPBE single points of the free atom in our DFT code, from 2 starts of its spin, with searches for lower electronic states (1 atoms): 212 s on 8 vCPUs (Intel Xeon).", "HSE06+rVV10 single points of the free atom in our DFT code, from 2 starts of its spin, with searches for lower electronic states (1 atoms): 242 s on 8 vCPUs (AMD EPYC).", "r²SCAN+rVV10 relaxation of the solid metal in our DFT code (2 atoms): 27 s on 8 vCPUs (AMD EPYC)."]}